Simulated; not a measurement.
{"formula": "YNiGa4", "space_group": "Cmcm", "property": "Bader charges", "method": {"name": "r²SCAN, with Bader's analysis of the density", "program": "our DFT code", "known_error": "In our tests on over 100 crystals, our DFT code's and VASP's mean charges of an element differed by 0.01 e in the median, and by about 0.3 e at most, in perchlorates, where our DFT code's match a calculation with all the electrons."}, "notes": ["Sites are numbered by element in the order of the structure's list, and are given only where an element's atoms differ by 0.05 e or more.", "A Bader charge is not an oxidation state: in a salt it's usually smaller, and in an alloy it also counts how the atoms share the space.", "Our own script averages the atoms' charges, and gives any maximum of the density on a bond between two like atoms of a non-metal or metalloid to those atoms.", "Electrons between the atoms, as in an electride, count as an atom's unless the density has a maximum there."], "structure": {"cell": {"a": 4.06, "b": 15.186, "c": 6.542}, "sites": [["Y", "4c", 0, 0.3816, 0.25], ["Ni", "4c", 0, 0.7243, 0.25], ["Ga", "4a", 0, 0, 0], ["Ga", "4c", 0, 0.5718, 0.25], ["Ga", "8f", 0, 0.1865, 0.0523]], "relaxed_in": "r²SCAN", "starting_structure": "a calculated one from the Materials Project"}, "values": {"mean_charges_e": {"Y": 1.62, "Ni": -0.76, "Ga": -0.21}, "charges_of_unlike_sites_e": {"Ga1": -0.42, "Ga2": -0.22, "Ga3": -0.11}, "mean_basin_volumes_Å3": {"Y": 15.5, "Ni": 14.7, "Ga": 17.7}}, "ground_state": {"method": "r²SCAN", "program": "our DFT code", "energy_above_hull_meV_per_atom": 8, "magnetic_order": "none"}, "run_times": {"this_property": ["Our DFT code, r²SCAN single point with Bader charges (12 atoms, 480 k-points): 15 s on 16 vCPUs (AMD EPYC)."]}}